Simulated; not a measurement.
{"formula": "Ba3Pd2Sb4", "space_group": "C2/m", "property": "surface energy and work function", "of": {"face": "(0 0 1)", "termination": "Sb, with Ba at 0.39 Å beneath it as cut"}, "method": {"name": "r²SCAN+rVV10 on a slab", "program": "dft", "known_error": "In our r²SCAN tests, work functions were 0.2 eV too low on average and up to 0.7 (37 faces of 16 crystals), and five elements' mean surface energies within 21% of measurement; compounds' are untested."}, "notes": ["The surface stress is rough: in our test on one face of a metal, it went from 0.8 to 1.9 N/m with the mesh and the thickness.", "The cut breaks 13.2 Ba–Sb (3.64 Å), 6.6 Ba–Pd (3.47 Å) and 3.3 Sb–Sb (2.93 Å) bonds per nm², for the two new faces together.", "The slab is bare and stoichiometric. A learned potential (PET-OMat) chose its cut and starting positions, from which r²SCAN+rVV10 relaxed it. A reconstruction may have been missed, and no other thickness was tried.", "The values leave out spin–orbit coupling."], "values": {"surface_energy_J_per_m2": 0.73, "work_function_eV": 3.84, "tensile_surface_stress_averaged_over_directions_N_per_m": 0.7, "outer_atoms_move_out_from_slab_middle_A": {"Sb": -0.04}}, "structure": {"cell": {"a": 12.624, "b": 4.815, "c": 9.329, "beta": 97.74}, "sites": [["Ba", "2a", 0, 0, 0], ["Ba", "4i", 0.3413, 0, 0.3382], ["Pd", "4i", 0.3938, 0, 0.7126], ["Sb", "4i", 0.0645, 0, 0.3805], ["Sb", "4i", 0.2843, 0, 0.9288]], "relaxed_in": "r²SCAN+rVV10", "starting_structure": "a calculated one from the Alexandria database", "slab": {"atoms": 18, "thickness_A": 18.5, "surface_cell": {"a": 4.82, "b": 6.76, "gamma": 110.9}}}, "ground_state": {"method": "r²SCAN+rVV10", "program": "dft", "energy_above_hull_meV_per_atom": 14, "magnetic_order": "none"}, "run_times": {"this_property": ["The learned potential PET-OMat, first guess at the structure, which DFT may not use (9 atoms): 7 s on 4 vCPUs (AMD EPYC).", "The learned potential PET-OMat, screening and relaxations of candidate slabs, 4 runs (at most 112 atoms): from 42 s (1 face) to 3.2 min (15 faces) on 16 vCPUs, summing to 5.9 min.", "r²SCAN+rVV10 relaxation in a fixed cell, 4 runs (cell with vacuum): from 55 s (18 atoms, 64 k-points, 6 steps) to 3.9 min (54 atoms, 16 k-points, 8 steps) on 16 vCPUs (Intel Xeon), summing to 7.3 min.", "r²SCAN+rVV10 single point, 8 runs: from 42 s (9 atoms, 1,152 k-points) to 3.6 min (54 atoms, 36 k-points, cell with vacuum) on 16 vCPUs (Intel Xeon), summing to 16 min.", "Together these used 7.9 vCPU-hours.", "These runs were for 4 cuts of its faces together."]}}